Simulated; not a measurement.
{"step": "Ru(cymene)(chd)* → Ru(cymene)* + chd*", "covered_by": "NH*, 9 in the cell, or 5.7 a nm²", "abbreviations": {"cymene": "p-cymene, C10H14", "chd": "1,3-cyclohexadiene, C6H8"}, "face": "Ru(0001)", "about": "Part of a network of reactions for the thermal atomic layer deposition of Ru on itself. The slab was cut from the crystal at rev-vdW-DF2's lattice (a = 2.711, c = 4.276 Å), and is 6.4 Å thick, with its lowest 50% of atoms held. In rev-vdW-DF2's tests of this slab with Cl, CO and an adatom, a finer k-mesh than the energies' moved an energy of adsorption by up to 0.01 eV (0.5%), a wider cell (where the site was the same) by 0.01 eV (0.6%), and more held layers by 0.07 eV (3.3%), where the percentages are of those energies' mean size.", "method": "Plane-wave PAW DFT in our DFT code. rev-vdW-DF2 made the structures and vibrations, from starts that learned potentials proposed, and r²SCAN+rVV10, optB88-vdW and RPBE are single points on those structures. optB88-vdW is close kin to rev-vdW-DF2, so their agreement shows little. RPBE has no dispersion, so it binds large fragments too weakly, to the slab and to each other. A star marks what is adsorbed. Energies are electronic, with no zero-point energy unless they say so. PET-MAD ran with D3 dispersion. The slab is Ru100, with its lowest 50 atoms held, in a cell of 1.59 nm² by 27.5 Å, with a dipole correction. Its k-mesh is 2×2 shifted for structures and 3×3 shifted for energies, which are extrapolated from a Gaussian smearing of 0.2 eV. Each energy had a search for lower electronic states. rev-vdW-DF2's also tested for a magnet, and the other methods have spin only where it found one. In a bond or a structure the slab's atoms are marked (s) and the layer's (l), and z is from the slab's highest atom under the layer alone. Atoms count as bonded within 1.22 times the sum of their covalent radii plus 0.1 Å, and hollows of different stacking aren't told apart. Wavenumbers are with the slab held still, so by the reduced mass the stretch of a bond to one of its atoms is too low, by up to about half where that atom is much the lighter. The layer is held still too, so the stretch of a heavy atom's bond to one of its light atoms can be several times too low. The layer's copies are spectators, and whatever the equation names is added to them. Every structure has that same count, which stay whole on the slab but are arranged anew, and its energy is taken against the layer alone, as its own search arranged it, which needn't be the lowest way. What is added can squeeze the spectators into the rest of a small cell, which can cost more than on a wide face at this coverage. Only a metal atom that is added, bare or in a complex, may bond to spectators, and not if one of its ligands is their like. Any other bond to one counts as another species, and so as another step. Whether such a layer would form, or last at a process's temperature, isn't tested here. Each reactant and product is at its lowest found, in a cell of its own with the whole layer. But Ru(cymene)(chd)* was sought by landing the free molecule, so a lower form may lie behind a barrier. A path may pass through such a form, and the values still count from the given one.", "the_layer_alone_in_rev-vdW-DF2": {"copies_by_their_bonds": {"N to 3 Ru": 9}}, "search": "The learned potential PET-MAD began 64 scans, tried tops in 144 further arrangements of the spectators, and refined the lowest. DFT tried 3 of its lowest paths, and a lower one may exist. Moves between sites, of the spectators too, are taken to be faster than the step.", "known_errors": ["Against 15 barriers of small molecules on Ru, Rh, Ir and NiAl, derived from measurements (three are those of functionals that match molecular beams, one of them RPBE), the mean absolute error was 0.41 eV (46% of the mean size) in rev-vdW-DF2, 0.50 (55%) in r²SCAN+rVV10, 0.35 (39%) in optB88-vdW and 0.16 (18%) in RPBE. On average rev-vdW-DF2 put the 7 from the gas 0.56 eV (77%) too low, the 5 splittings on the surface 0.29 eV (31%) too low and the 3 recombinations 0.28 eV (22%) too high. In rev-vdW-DF2, 29 differences between them of over 0.2 eV (0.87 on average) were 58% off, and 86% had the right sign. So rev-vdW-DF2 missed our pass mark (0.2 eV and 25%, with differences under 50% off and 85% right in sign). RPBE met it. Trends between faces are barely tested. No measured case had a halogen, a precursor or a large ligand, or was on Mo or a silicide.", "In all 26 whole reactions that were checked against tabulated enthalpies (of metal halides, carbonyls and RuO₄), all four methods put the way from the gaseous precursor to the film too far uphill, by a mean 1.6 to 1.9 eV a molecule (47% to 57% of the mean size). Their spread doesn't show this error, and how it's shared among the steps is unknown.", "That check is of clean faces. Among spectators only two values were checked, water's binding among O on Ru and CO's barrier to burning among O on Rh (with 0.44 of a layer, against the measured 0.5), and the mean absolute error was 0.18 eV (20% of the mean size) in rev-vdW-DF2, 0.33 (37%) in r²SCAN+rVV10, 0.18 (21%) in optB88-vdW and 0.27 (30%) in RPBE. These are too few for a pass.", "A lower arrangement may exist. A fragment that is no step's reactant has seldom had such a start.", "Of 161 random states and tops on covered faces, a search twice as long from another seed found one lower by over 0.1 eV for 29 (18%), by 1.12 eV at most, and only a higher one for 25. It found one for 1 of the 2 that had none.", "In 14 random cases with no spin in the narrower cells, VASP's r²SCAN+rVV10 gave the saddles' heights over their two ends within 0.008 eV of this program's on average (1.0% of their mean size), and 0.04 eV at worst."], "outcome": "The top is a saddle that was converged on DFT's forces, with a negative curvature along its mode. DFT relaxations from its two sides gave the structures before and after it. Those could stop at 0.05 eV/Å, so either may be a shelf and no true minimum.", "top_above_the_reactants_eV": {"covered": {"r²SCAN+rVV10": 2.45, "optB88-vdW": 2.59, "RPBE": 3.42}}, "top_above_the_free_molecule_eV": {"covered": {"r²SCAN+rVV10": 1.07, "optB88-vdW": 1.2, "RPBE": 3.85, "signs": "agree"}}, "rates": {"about": "By transition-state theory, at kT/h over the highest in free energy of the top and the two sides, with no tunnelling, diffusion or count of equivalent paths. Where two fragments meet, a constant is per site, and is to be multiplied by both coverages. The adsorbate's atoms vibrate harmonically on a rigid slab, with imaginary modes and those under 50 cm⁻¹ raised to that, which understates the entropy of what is loosely bound. They leave out the layer's own vibrations and the entropy of its arrangements. The products apart have no energy here, so no rise to them is counted.", "°C": [200, 300, 400], "forward": {"rev-vdW-DF2_zero_point_change_to_the_top_eV": -0.18, "rev-vdW-DF2_prefactor_over_the_top_at_300_°C_per_s": "1.5e+12", "log10_rate_constant_per_s": {"rev-vdW-DF2": [-11.8, -7.6, -4.6], "r²SCAN+rVV10": [-12.1, -7.8, -4.8], "optB88-vdW": [-13.5, -9.0, -5.8], "RPBE": [-22.4, -16.3, -12.0], "range": [10.6, 8.7, 7.4], "range_without_RPBE": [1.7, 1.4, 1.2]}}, "from_the_gas": {"about": "Of an ideal gas that is trapped at every collision, and then either leaves or takes this step, on 15 sites a nm². It assumes a free way to where the path begins, which may be a ready hole in the layer, so the real chance may be orders of magnitude lower.", "collisions_per_site_and_s_at_10_Pa": [4500.0, 4100.0, 3800.0], "log10_chance_per_collision_if_the_way_in_is_free": {"rev-vdW-DF2": [-18.4, -16.1, -14.5], "r²SCAN+rVV10": [-15.9, -14.0, -12.7], "optB88-vdW": [-17.3, -15.2, -13.6], "RPBE": [-45.5, -38.5, -33.5], "range": [29.6, 24.5, 20.8], "range_without_RPBE": [2.5, 2.1, 1.8]}}}, "in_rev-vdW-DF2": {"apart": {"Ru(cymene)(chd)*": "no bond to the slab"}, "along_the_path": {"before": {"eV_against_the_top_on_the_structures_mesh": -1.04, "parting_Ru1–C26_Å": 2.06, "bonded": "C to 1 Ru; C to 2 Ru; H to 1 Ru"}, "top": {"eV_against_the_top_on_the_structures_mesh": 0.0, "parting_Ru1–C26_Å": 2.21, "bonded": "C to 1 Ru; H to 1 Ru (×2); C to 2 Ru"}, "after": {"eV_against_the_top_on_the_structures_mesh": -2.14, "parting_Ru1–C26_Å": 4.47, "bonded": "Ru to 3 Ru; C to 1 Ru; C to 2 Ru; H to 1 Ru"}}, "at_the_top": {"bonds_to_the_slab_Å": {"C28–Ru(s)": [2.17], "H29–Ru(s)": [2.0], "C30–Ru(s)": [2.2, 2.5], "H31–Ru(s)": [1.91]}, "own_bonds_Å": {"Ru1–C6": 2.26, "C2–C6": 1.5, "Ru1–C7": 2.21, "C6–C7": 1.43, "Ru1–C9": 2.2, "C7–C9": 1.43, "Ru1–C11": 2.26, "C9–C11": 1.43, "C11–C12": 1.51, "C12–C14": 1.53, "C12–C18": 1.54, "Ru1–C22": 2.21, "C11–C22": 1.42, "Ru1–C24": 2.23, "C6–C24": 1.43, "C22–C24": 1.43, "Ru1–C26": 2.21, "Ru1–C28": 2.23, "C26–C28": 1.46, "Ru1–H29": 1.91, "C28–H29": 1.21, "C28–C30": 1.48, "C30–H31": 1.14, "C30–C32": 1.55, "C32–C35": 1.54, "C26–C38": 1.38, "C35–C38": 1.5}, "bader_charge_e": -0.11, "bader_charges_e": {"Ru1": 0.52, "C2": 0.02, "C6": -0.05, "C7": -0.1, "C9": -0.1, "C11": -0.07, "C12": 0.09, "C14": 0.02, "C18": 0.03, "C22": -0.1, "C24": -0.09, "C26": -0.11, "C28": -0.27, "C30": -0.14, "C32": 0.05, "C35": 0.04, "C38": -0.06}, "work_function_eV": {"the_layer_alone": 3.68, "with_it": 2.96}, "wavenumbers_cm-1": "173i 35 41 47 54 67 73 81 99 116 144 169 180 191 208 217 221 233 240 257 282 299 322 341 350 377 391 424 435 475 498 508 528 548 596 620 643 669 704 726 783 785 809 834 836 842 864 875 880 898 904 919 938 964 965 981 996 1011 1036 1070 1073 1094 1103 1125 1127 1138 1154 1181 1196 1198 1236 1256 1283 1284 1303 1304 1345 1352 1354 1363 1369 1373 1402 1419 1429 1431 1435 1438 1440 1447 1455 1460 1468 1494 1497 1838 2430 2851 2876 2910 2920 2924 2931 2934 2947 2971 2977 2994 2998 3005 3005 3008 3038 3042 3049 3061 3084", "to_the_nearest_spectators_Å": ["H13–H(l) 1.95", "H10–H(l) 2.27", "H3–H(l) 2.55"]}}, "notes": ["Ru(cymene)(chd)* is bound differently on the clean face (C to 1 Ru (×3); H to 1 Ru), so the two faces' values are of unlike states.", "The clean face's top is no saddle.", "The two faces' tops are bound in unlike ways, so their difference includes a change of path.", "In RPBE the reactant lies above the free molecule at this structure, so barriers and rates from that state mean little there."], "run_times": ["a search for a fragment's layers with the learned potential PET-MAD (162 atoms): 2,599 s on 16 vCPUs (AMD EPYC).", "anneals by molecular dynamics, and relaxations with a learned potential, and not DFT (118 atoms): 104 s on one shared H100.", "relaxations with a learned potential, and not DFT (118 atoms): 1 s on one shared H100.", "rev-vdW-DF2 relaxation of a slab in our DFT code, 4 runs (118 atoms): 101 to 317 s each on 16 vCPUs (AMD EPYC, Intel Xeon).", "rev-vdW-DF2 single point on a slab in our DFT code, with a search for lower electronic states, 3 runs (118 atoms): 50 to 2,722 s each on 16 vCPUs (AMD EPYC, Intel Xeon).", "a search for a fragment's poses with the learned potential PET-MAD (139 atoms): 688 s on 16 vCPUs (AMD EPYC).", "a search for a step's saddles with the learned potential PET-MAD, 2 runs (139 to 157 atoms): 7,278 to 8,136 s each on 16 vCPUs (AMD EPYC, Intel Xeon).", "a search for a fragment's poses among spectators with the learned potential PET-MAD (157 atoms): 820 s on 16 vCPUs (AMD EPYC).", "rev-vdW-DF2 search for a saddle and its ends in our DFT code, with the learned potential PET-MAD choosing the steps (157 atoms): 4,601 s on 16 vCPUs (AMD EPYC).", "r²SCAN+rVV10 single point on a slab in our DFT code, with a search for lower electronic states, 2 runs (118 to 157 atoms): 401 to 647 s each on 16 vCPUs (AMD EPYC).", "optB88-vdW single point on a slab in our DFT code, with a search for lower electronic states, 2 runs (118 to 157 atoms): 131 to 318 s each on 16 vCPUs (AMD EPYC, Intel Xeon).", "RPBE single point on a slab in our DFT code, with a search for lower electronic states, 2 runs (118 to 157 atoms): 74 to 151 s each on 16 vCPUs (AMD EPYC).", "a run of our DFT code that needed more memory (157 atoms): 539 s on 16 vCPUs (AMD EPYC).", "rev-vdW-DF2 single point on a slab in our DFT code, with a search for lower electronic states (157 atoms): 498 s on 32 vCPUs (AMD EPYC).", "rev-vdW-DF2 force constants of an adsorbate by finite differences in our DFT code, 7 runs (157 atoms): 1,380 to 3,181 s each on 16 vCPUs (AMD EPYC, Intel Xeon)."]}